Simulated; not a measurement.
{"formula": "MgSi23", "space_group": "Pm-3n", "property": "relaxed structure and formation energy", "method": {"name": "r²SCAN", "program": "dft", "known_error": "On alloys and other crystals with few anions or none in our tests, it missed measured formation enthalpies by 0.05 eV per atom and volumes by 1.5% on average. Its competing phases and elements may have used one too. Put on one zero, their energies agreed within 0.13 meV per atom in nine of ten, but about one magnetic run in fifty ended in another state."}, "notes": ["A learned potential took the relaxation's first steps, and DFT finished it. No distortion of lower symmetry was looked for, except any that an order of spins or orbitals brings, so the crystal may be unstable against one.", "The hull is built from a list of measured and predicted phases of these elements, in the same method. Most of those were relaxed by a learned potential and then loosely by DFT, which in a few left the potential's cell as it was.", "A label such as Si1 counts that element's sites, in the structure's order.", "The formation energy is relative to hcp Mg and diamond Si.", "Our list of phases has no other structure of this formula, so none was compared."], "caution": "Some of these results are doubtful; see the notes after them.", "values": {"formation_energy_eV_per_atom": 0.115, "energy_above_hull_meV_per_atom": 128, "cohesive_energy_eV_per_atom": 4.43, "band_gap_eV": 0.0, "states_at_fermi_level_per_eV_per_atom": 0.06, "unenhanced_sommerfeld_coefficient_mJ_per_K2_per_mol_of_atoms": 0.13, "density_g_per_cm3": 2.1, "volume_Å3_per_atom": 22.06, "magnetic_order": "none", "dimensions_of_bonding": 3, "is_polar": false, "nearest_neighbours_Å": {"Si–Si": 2.36, "Mg–Si": 3.23}, "neighbours": {"Mg": "20 Si (8 at 3.23 and 12 at 3.36 Å)", "Si1": "4 Si at 2.38 Å [tetrahedron]", "Si2": "4 Si (3 at 2.36 and 1 at 2.37 Å) and 1 Mg at 3.23 Å", "Si3": "4 Si (2 at 2.36, 1 at 2.38 and 1 at 2.39 Å) and 1 Mg at 3.36 Å"}, "lowest_mixture_of_other_formulas": [{"formula": "Si", "share_of_atoms": 0.938}, {"formula": "Mg2Si", "space_group": "Fm-3m", "share_of_atoms": 0.062, "formation_energy_eV_per_atom": -0.204, "structure_is_from": "the Materials Project"}], "energy_above_that_mixture_meV_per_atom": 128}, "structure": {"cell": {"a": 10.193}, "sites": [["Mg", "2a", 0, 0, 0], ["Si", "6c", 0.25, 0, 0.5], ["Si", "16i", 0.183, 0.183, 0.183], ["Si", "24k", 0, 0.3079, 0.117]], "relaxed_in": "r²SCAN", "before_relaxation": {"source": "a calculated one from the Alexandria database", "space_group": "Pm-3n", "cell": {"a": 10.234}, "sites": [["Mg", "2a", 0, 0, 0], ["Si", "6c", 0.25, 0, 0.5], ["Si", "16i", 0.1831, 0.1831, 0.1831], ["Si", "24k", 0, 0.3076, 0.1171]]}}, "notes_on_the_results": {"notes": ["The states at the Fermi level are averaged over about 0.1 eV. Its bands overlap so little that this average may be what gives it most of them, so they and the Sommerfeld coefficient are only rough.", "No lower state came from starting with parallel or opposed spins.", "It has no gap, as the valence and conduction bands overlap, by at least 0.11 eV.", "Its bands, in r²SCAN, touch or overlap only slightly, and that functional can close a real gap."]}, "run_times": {"relaxation_and_ground_state": ["The learned potential PET-MAD, first guess at the structure, which DFT may not use (48 atoms): 10 s on 4 vCPUs (Intel Xeon).", "r²SCAN single point, 6 runs: from 8 s (48 atoms, 32 k-points, light settings) to 36 s (96 atoms, 16 k-points, spin-polarised, light settings) on 16 vCPUs, summing to 97 s.", "r²SCAN relaxation, 2 runs (48 atoms): 17 s (5×5×5 k-mesh, 2 steps) and 18 s (54 k-points, 5 steps) on 16 vCPUs (AMD EPYC).", "r²SCAN single point with band energies, 4 runs (48 atoms, 54 k-points): from 15 s (bands at 11 k-points) to 35 s (bands at 48 k-points) on 16 vCPUs (AMD EPYC), summing to 85 s.", "Together these used 59 vCPU-minutes."]}}